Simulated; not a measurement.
{"material": "amorphous Hf₅₀Si₂₄Ba₁₅Ti₁₁ oxide", "nominal_atomic_percent": {"Ba": 5.26, "Hf": 17.54, "O": 64.91, "Si": 8.42, "Ti": 3.86}, "how_its_cells_were_made": "The learned potential PET-MAD-S 1.6 cooled 6 melts of about 99 atoms (starting temperature 4300 to 4500 K) at 94 to 98 K/ps, with its pressure corrected to DFT's, to 45% of their starting temperature, and then to 300 K in a few ps. VASP, in r²SCAN+rVV10 without spin, then relaxed each glass's atoms and volume at 0 K. Springs kept the hot anions from pairing. So fast a quench leaves more disorder than a real glass has, and the composition may really crystallise or unmix.", "cell": "Number 2 of 6. One cell's values scatter about the glass's.", "atoms_in_the_cell": {"Ba": 5, "Hf": 17, "O": 63, "Si": 8, "Ti": 4}, "structure": {"method": "A learned potential's quench, last relaxed in r²SCAN+rVV10 by our DFT code.", "cubic_cell_side_angstrom": 11.059, "positions_angstrom": {"Ba": [[8.31, 0.93, 9.21], [7.61, 5.14, 10.65], [1.76, 8.14, 8.45], [2.6, 4.94, 6.14], [0.02, 9.48, 1.31]], "Hf": [[7.39, 0.72, 5.77], [8.27, 0.54, 1.95], [10.14, 10.47, 4.79], [3.65, 8.07, 3.79], [2.23, 10.48, 5.26], [4.8, 1.06, 4.09], [6.34, 3.55, 6.93], [9.02, 8.72, 7.42], [9.85, 2.88, 6.08], [2.86, 2.86, 1.13], [4.5, 3.22, 9.33], [10.65, 2.76, 1.83], [9.64, 5.73, 3.76], [1.46, 6.09, 2.12], [6.51, 6.59, 2.84], [3.86, 8.74, 0.63], [7.28, 3.49, 3.33]], "O": [[5.4, 7.25, 4.72], [0.93, 5.41, 8.31], [6.49, 5.43, 6.36], [8.52, 10.01, 0.5], [10.24, 10.06, 8.59], [3.67, 6.43, 7.89], [5.78, 4.76, 3.01], [2.2, 9.51, 10.68], [8.72, 10.46, 6.37], [4.93, 7.76, 2.19], [0.7, 3.21, 5.26], [9.1, 1.36, 4.71], [0.72, 10.41, 6.61], [9.69, 4.52, 7.18], [3.65, 10.12, 3.82], [9.91, 7.06, 8.18], [6.46, 10.29, 1.89], [4.4, 3.41, 7.33], [1.42, 2.48, 2.77], [6.03, 8.94, 10.81], [3.67, 10.88, 6.63], [10.96, 4.71, 2.61], [7.82, 6.74, 4.44], [7.52, 7.68, 1.41], [4.07, 1.04, 9.02], [6.47, 1.61, 2.75], [4.01, 1.59, 2.34], [2.47, 8.07, 1.97], [6.12, 0.71, 7.42], [1.12, 6.23, 0.09], [7.64, 9.39, 8.83], [4.7, 2.52, 0.19], [2.63, 3.75, 10.11], [0.68, 0.74, 4.5], [10.21, 8.53, 5.69], [2.35, 8.42, 5.58], [0.74, 9.49, 3.94], [6.1, 10.82, 4.72], [4.99, 5.12, 9.92], [10.54, 1.51, 7.5], [2.96, 1.71, 4.87], [4.94, 9.65, 8.55], [10.21, 0.87, 1.4], [8.12, 5.29, 2.34], [8.63, 2.74, 2.01], [4.28, 10.75, 0.36], [6.04, 7.22, 8.94], [2.78, 4.68, 1.86], [10.05, 4.91, 9.75], [3.79, 7.43, 10.26], [0.43, 3.37, 0.24], [6.52, 3.28, 8.92], [10.86, 7.26, 2.99], [1.46, 0.32, 8.89], [10.97, 6.1, 5.28], [2.29, 6.54, 3.98], [6.1, 2.51, 5.06], [1.94, 1.19, 0.42], [8.03, 2.39, 6.89], [8.8, 4.02, 4.62], [7.3, 7.98, 6.65], [9.05, 10.18, 3.21], [7.06, 1.24, 0.28]], "Si": [[0.19, 0.11, 7.93], [6.72, 6.88, 5.68], [4.57, 6.48, 9.19], [1.47, 2.13, 4.35], [10.34, 5.5, 8.25], [6.2, 8.82, 9.17], [7.19, 9.19, 0.93], [4.69, 0.07, 7.84]], "Ti": [[0.99, 4.74, 10.17], [2.68, 0.2, 10.27], [0.62, 7.72, 4.74], [5.46, 0.99, 1.07]]}}, "density": {"method": "The volume that VASP's r²SCAN+rVV10 gave after the learned potential's quench.", "known_error": "It was 4% from the measured density (root mean square) in 45 oxide glasses and dense films.", "g_per_cm3": 6.32}, "thermal_conductivity": {"method": "Calculated by the harmonic theory of Allen and Feldman, in r²SCAN+rVV10 without spin, by our plane-wave PAW DFT code. That relaxed the cell's atoms again at its volume, to 0.003 eV/Å, and found its force constants by perturbation theory, at 500 eV and Γ. They were interpolated to 4×4×4 wavevectors, with the long-ranged forces of the Born charges. A mode's diffusivity sums its couplings to the others by the heat flux, and we gave that sum's delta function a Gaussian's standard deviation of 1.2 meV, which is four spacings of the lower half of the modes. The modes have Bose–Einstein statistics, and the structure is frozen at every temperature. Anharmonicity, the long free paths of sound waves, any electrons' heat and a film's interfaces are left out.", "known_error": "It usually reads low, and it failed its check on films. For about 55 bulk oxide glasses at room temperature, it gave a median 0.8 of the measured value, and 0.65 to 1.1 for eight in ten. About a quarter of those were measured as diffusivities, which we multiplied by our own heat capacities. For 19 oxide and nitride films the median was 0.8 too, but that range was 0.5 to 1.6, and it predicted the changes between one laboratory's films no better than assuming none. In–Zn and In–Ga–Zn oxides read 0.45 to 0.75, and no oxide of Hf or Zr could be checked. Other temperatures are nearly unchecked, and the cold values can be much lower still, as Si₃N₄'s was at 100 K.", "at_300_k_w_per_m_k": 0.634, "along_x_y_and_z_at_300_k_w_per_m_k": [0.656, 0.668, 0.578], "by_temperature_w_per_m_k": {"100 K": 0.336, "150 K": 0.446, "200 K": 0.529, "250 K": 0.59, "300 K": 0.634, "400 K": 0.691, "500 K": 0.724, "600 K": 0.744}}, "dielectric_response": {"method": "Perturbation theory in r²SCAN+rVV10 by our DFT code, on a shifted 2×2×2 mesh, with the ions' part from the harmonic modes at Γ. One soft mode can dominate that part in a cell.", "known_error": "These weren't themselves checked against measurements. In 356 oxide cells both constants were a median 2% above those of a method in VASP, whose static constant erred by about 25% against measured oxides. That one was 1.6 to 1.8 times too high for five of nine films with much La or Zr, and only 0.4 to 0.6 of the four highest measured constants, those of Nb₂O₅, SrTa₂O₆, LaLuO₃ and a bismuth borate.", "electronic_dielectric_constant": 3.6, "static_dielectric_constant": 15.1, "mean_born_charges_e": {"Ba": 2.82, "Hf": 4.75, "O": -2.23, "Si": 3.51, "Ti": 4.44}}, "run_times": ["r²SCAN+rVV10 relaxation, perturbation theory with a field and Allen–Feldman sums in our DFT code (97 atoms): 682 s on 16 vCPUs (AMD EPYC)."]}